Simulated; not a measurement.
{"formula": "Ti2TcGa", "space_group": "P4/mmm", "property": "Bader charges", "method": {"name": "r²SCAN, with Bader's analysis of the density", "program": "our DFT code", "known_error": "In our tests on over 100 crystals, our DFT code's and VASP's mean charges of an element differed by 0.01 e in the median, and by about 0.3 e at most, in perchlorates, where our DFT code's match a calculation with all the electrons."}, "notes": ["A Bader charge is not an oxidation state: in a salt it's usually smaller, and in an alloy it also counts how the atoms share the space.", "Our own script averages the atoms' charges, and gives any maximum of the density on a bond between two like atoms of a non-metal or metalloid to those atoms.", "Electrons between the atoms, as in an electride, count as an atom's unless the density has a maximum there."], "structure": {"cell": {"a": 3.179, "c": 6.004}, "sites": [["Ti", "2g", 0, 0, 0.2394], ["Tc", "1c", 0.5, 0.5, 0], ["Ga", "1d", 0.5, 0.5, 0.5]], "relaxed_in": "r²SCAN", "starting_structure": "a calculated one from the Open Quantum Materials Database"}, "values": {"mean_charges_e": {"Ti": 1.24, "Tc": -1.43, "Ga": -1.05}, "mean_basin_volumes_Å3": {"Ti": 10.3, "Tc": 20.8, "Ga": 19.2}}, "ground_state": {"method": "r²SCAN", "program": "our DFT code", "energy_above_hull_meV_per_atom": 9, "magnetic_order": "none"}, "notes_on_the_results": {"notes": ["The remaining notes are on the crystal's structure and ground state.", "The crystal lies 9 meV per atom above another structure of this formula, one from our own calculations in space group Cmcm."]}, "run_times": {"this_property": ["Our DFT code, r²SCAN single point with Bader charges (4 atoms, 3,388 k-points): 33 s on 4 vCPUs (Intel Xeon)."]}}